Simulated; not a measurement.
{"material": "I-4 Ni₃P(110) on Fm-3m LaS(100)", "family": "joints between two conductors", "design": {"substrate": "LaS", "film": "Ni3P", "fit": 1}, "method": "One abrupt interface between two stoichiometric slabs in vacuum, at 0 K, with the film strained to the substrate. Indices are on the axes of each space group's standard setting. Each crystal was relaxed beforehand in r²SCAN+rVV10 in VASP. The learned potential PET-MAD ranked its faces and endings, and with D3 chose the arrangement, and but for magnetic metals and some other magnets set the film's thinning and inner displacements and each slab's far face, which DFT holds as they are. r²SCAN+rVV10 in our DFT code (PAW, 480 eV, dipole correction) relaxed up to 6 Å on each side of the interface, and the same atoms of each slab alone, for up to three pairs of endings. The values are those of the pair with the highest work of separation less the cost of its two cuts, which is the potential's less what the bare slabs gain in DFT.", "check_against_measurements": {"summary": "The works were compared with published values for 30 pairs. The 6 pairs of solid elements, whose values rest on estimated surface energies, were 0.27 J/m² off (root mean square), but the 24 of a metal on a carbide, nitride or boride, mostly measured as liquid drops and then raised by 28% (the median by which the solid metals' calculated surface energies exceed their liquids' measured surface tensions), were 1.3 J/m² too high on average, and their differences hardly beat predicting none (1.15 against 1.26 J/m²). The work functions of 41 faces, nearly all of elements, were 0.31 eV off, and 0.11 eV too low on average. Works between other compounds, and the distance, are unchecked. About a fifth of the library was added after this comparison: most of its magnets, ordered alloys and semimetals, every crystal of over 24 atoms, and those with Pr, Nd or a noble gas.", "properties": {"work of separation": {"bar": "missed, with an error in a change of 1.18 J/m², against a bar of 0.45 and 1.44 for predicting no change", "least_change_taken_as_resolved": "1.45 J/m²"}, "contact potential": {"bar": "missed, with an error in a change of 0.41 eV, against a bar of 0.30 and 0.82 for predicting no change", "least_change_taken_as_resolved": "0.45 eV"}}}, "warnings": ["Nothing tests whether the two crystals would react, or whether this interface could be grown. Other faces, endings or oxygen contents can give very different values."], "substrate": {"formula": "LaS", "space_group": "Fm-3m", "lattice_lengths_A": [5.866, 5.866, 5.866], "face": "(100)", "cells_in_the_ending": 1, "outer_planes_before_relaxing": "LaS, LaS at 2.9 Å", "bare_work_function_eV": 2.05}, "film": {"formula": "Ni3P", "space_group": "I-4", "lattice_lengths_A": [8.844, 8.844, 4.317], "face": "(110)", "cells_in_the_ending": 1, "outer_planes_before_relaxing": "Ni₂, NiP at 0.4 Å, P at 1.0 Å, Ni at 1.3 Å", "note": "The lattice lengths are the unstrained crystal's, and the bare levels the strained film's.", "bare_work_function_eV": 4.88}, "fit": "2 cells of Ni₃P(110) on 3 of LaS(100), with [001] along [011], in 51.6 Å² and 88 atoms; the film is strained by −0.5% and −3.9% in the plane and +2.8% along its normal", "values": {"work_of_separation_J_per_m2": 2.01, "shortest_distance_across_A": 2.29, "contact_potential_eV": 2.84}, "standard_errors": {}, "definitions": {"work_of_separation_J_per_m2": "The energy to part the interface into two relaxed slabs, with the film still strained.", "shortest_distance_across_A": "The shortest distance between an atom of the substrate and one of the film.", "contact_potential_eV": "The film's work function less the substrate's, on the bare faces that join."}, "search": ["the learned potential PET-MAD, with D3's dispersion, relaxed 32 placings, and has a work of separation of 2.05 J/m² for this one", "LaS ends, before relaxing and in one cell of its face, in LaS, LaS at 2.9 Å", "Ni₃P ends, before relaxing and in one cell of its face, in Ni₂, NiP at 0.4 Å, P at 1.0 Å, Ni at 1.3 Å"], "other_endings": [], "bonding": "shortest distance across 2.29 Å (Ni–S, the film's atom first); contacts within 1.17 times their covalent radii and 0.7 Å of both atoms' shortest: Ni–S 3.9 per nm² at 2.29–2.39 Å, Ni–La 5.8 per nm² at 2.57–2.69 Å, P–La 1.9 per nm² at 3.16 Å", "structure": {"cell_A": [[4.148, 0.0, 0.0], [0.0, 12.443, 0.0], [0.0, 0.0, 35.84]], "symbols": "La S La S La S La S La S La S La S La S La S La S La S La S Ni Ni P Ni P Ni Ni Ni Ni Ni Ni P Ni P Ni Ni Ni Ni P Ni P Ni Ni Ni Ni Ni Ni P Ni P Ni Ni Ni Ni P Ni P Ni Ni Ni Ni Ni Ni P Ni P Ni Ni Ni Ni P Ni P Ni Ni Ni Ni Ni Ni P Ni P Ni Ni", "substrate_atoms": 24, "positions_from_the_learned_potential_A": [[2.07, 2.08, 6.88], [4.15, 0.01, 6.63], [4.15, 0.0, 9.68], [2.07, 2.08, 9.69], [2.09, 2.08, 12.57], [0.01, 12.44, 12.67], [4.11, 12.41, 15.67], [2.12, 2.05, 15.46], [2.07, 6.23, 6.88], [4.15, 4.15, 6.63], [4.15, 4.15, 9.68], [2.07, 6.23, 9.69], [2.08, 6.21, 12.58], [0.01, 4.15, 12.72], [0.16, 4.11, 15.92], [2.11, 6.23, 15.47], [2.07, 10.38, 6.88], [4.15, 8.3, 6.63], [4.15, 8.3, 9.68], [2.07, 10.37, 9.69], [2.07, 10.36, 12.56], [0.0, 8.29, 12.68], [4.11, 8.29, 15.73], [2.02, 10.33, 15.46], [2.37, 8.44, 29.21], [3.31, 10.87, 29.18], [0.31, 9.1, 29.03], [2.3, 0.71, 28.88], [0.23, 0.15, 28.52], [1.32, 10.77, 28.03], [1.29, 8.2, 27.06], [3.34, 9.48, 27.04], [3.32, 11.82, 26.67], [1.26, 0.64, 26.54], [1.29, 10.45, 25.66], [0.13, 8.59, 25.32], [2.21, 8.16, 24.68], [0.28, 12.13, 24.76], [3.3, 10.33, 24.35], [2.36, 0.31, 24.32], [0.29, 8.56, 22.99], [1.22, 10.95, 22.99], [2.36, 9.17, 22.54], [0.12, 0.68, 22.62], [2.19, 0.25, 22.01], [3.35, 10.85, 21.61], [3.34, 8.2, 20.78], [1.25, 9.45, 20.64], [1.21, 11.77, 20.33], [3.27, 0.71, 20.23], [3.47, 10.41, 19.21], [2.24, 8.62, 18.84], [0.16, 8.12, 18.37], [2.34, 12.1, 18.45], [1.35, 10.32, 17.73], [0.28, 0.29, 18.19], [0.3, 2.22, 29.21], [1.23, 4.64, 29.18], [2.39, 2.88, 29.03], [0.22, 6.93, 28.88], [2.3, 6.37, 28.52], [3.39, 4.55, 28.03], [3.37, 1.98, 27.06], [1.27, 3.26, 27.04], [1.25, 5.6, 26.67], [3.33, 6.86, 26.54], [3.37, 4.23, 25.66], [2.21, 2.37, 25.32], [0.14, 1.94, 24.68], [2.35, 5.91, 24.76], [1.22, 4.11, 24.35], [0.28, 6.53, 24.32], [2.33, 2.33, 22.97], [3.31, 4.74, 23.0], [0.26, 2.94, 22.54], [2.22, 6.91, 22.62], [0.16, 6.5, 22.0], [1.28, 4.63, 21.67], [1.21, 1.99, 20.73], [3.26, 3.25, 20.68], [3.27, 5.59, 20.34], [1.29, 6.84, 20.17], [1.2, 4.23, 19.33], [0.14, 2.39, 18.83], [2.22, 1.86, 18.08], [0.18, 5.95, 18.44], [3.17, 4.16, 18.22], [2.23, 6.57, 17.79]], "relaxed_positions_A": [[2.07, 2.08, 6.88], [4.15, 0.01, 6.63], [4.15, 0.0, 9.68], [2.07, 2.08, 9.69], [2.06, 2.09, 12.53], [-0.02, 12.45, 12.67], [4.05, 12.43, 15.69], [2.07, 2.08, 15.38], [2.07, 6.23, 6.88], [4.15, 4.15, 6.63], [4.15, 4.15, 9.68], [2.07, 6.23, 9.69], [2.06, 6.22, 12.56], [-0.01, 4.16, 12.72], [0.08, 4.12, 15.92], [2.07, 6.25, 15.46], [2.07, 10.38, 6.88], [4.15, 8.3, 6.63], [4.15, 8.3, 9.68], [2.07, 10.37, 9.69], [2.05, 10.37, 12.55], [-0.02, 8.3, 12.69], [4.07, 8.33, 15.75], [1.96, 10.36, 15.43], [2.38, 8.43, 29.28], [3.31, 10.85, 29.26], [0.32, 9.09, 29.1], [2.3, 0.7, 28.95], [0.23, 0.14, 28.59], [1.32, 10.75, 28.1], [1.3, 8.19, 27.13], [3.34, 9.46, 27.12], [3.32, 11.81, 26.75], [1.26, 0.62, 26.61], [1.3, 10.43, 25.74], [0.14, 8.58, 25.39], [2.22, 8.14, 24.75], [0.28, 12.11, 24.84], [3.3, 10.31, 24.42], [2.36, 0.29, 24.39], [0.3, 8.55, 23.05], [1.23, 10.94, 23.04], [2.37, 9.16, 22.58], [0.15, 0.67, 22.68], [2.23, 0.22, 22.08], [3.37, 10.81, 21.61], [3.35, 8.19, 20.81], [1.26, 9.44, 20.65], [1.22, 11.78, 20.39], [3.29, 0.69, 20.3], [3.53, 10.42, 19.17], [2.26, 8.65, 18.83], [0.19, 8.14, 18.41], [2.34, 12.1, 18.52], [1.42, 10.34, 17.65], [0.29, 0.29, 18.24], [0.3, 2.21, 29.28], [1.24, 4.63, 29.26], [2.39, 2.86, 29.1], [0.23, 6.92, 28.95], [2.31, 6.36, 28.59], [3.4, 4.53, 28.1], [3.37, 1.96, 27.13], [1.27, 3.24, 27.12], [1.25, 5.59, 26.75], [3.33, 6.84, 26.61], [3.37, 4.21, 25.74], [2.21, 2.36, 25.39], [0.14, 1.92, 24.75], [2.36, 5.89, 24.84], [1.23, 4.09, 24.42], [0.29, 6.52, 24.39], [2.35, 2.31, 23.02], [3.31, 4.74, 23.06], [0.28, 2.94, 22.6], [2.23, 6.9, 22.67], [0.17, 6.49, 22.04], [1.3, 4.62, 21.71], [1.22, 1.98, 20.79], [3.28, 3.24, 20.73], [3.29, 5.59, 20.38], [1.3, 6.84, 20.2], [1.22, 4.23, 19.35], [0.16, 2.4, 18.87], [2.25, 1.86, 18.26], [0.19, 5.97, 18.48], [3.2, 4.17, 18.27], [2.24, 6.57, 17.82]], "largest_force_eV_per_A": 0.027}, "run_times": ["structure search with the learned potential PET-MAD and D3 (88 atoms): 122 s on 16 vCPUs (AMD EPYC).", "r²SCAN+rVV10 relaxation of a slab in our DFT code, 3 runs (24 to 88 atoms): 22 to 296 s each on 16 vCPUs (AMD EPYC, Intel Xeon).", "r²SCAN+rVV10 single point of a slab in our DFT code, 3 runs (24 to 88 atoms): 43 to 321 s each on 16 vCPUs (AMD EPYC, Intel Xeon)."]}